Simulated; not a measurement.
{"formula": "Na3Rh2NpS6", "space_group": "C2/m", "property": "relaxed structure and formation energy", "method": {"name": "r²SCAN", "program": "dft", "known_error": "On compounds of Pa to Cm in our tests, with or without rVV10, it missed over 50 measured formation enthalpies by 0.07 to 0.08 eV per atom and 147 volumes by 2.2% on average."}, "notes": ["A learned potential took the relaxation's first steps, and DFT finished it. No distortion of lower symmetry was looked for, except any that an order of spins or orbitals brings, so the crystal may be unstable against one.", "The values with spin–orbit coupling rest on a further run, with no atom moved and the spins started along c. All the others leave it out. With Pa to Cm we haven't tested the coupling's effect on the formation energy against measurement, and it can differ much between functionals and between programs.", "The hull is built from a list of measured and predicted phases of these elements, in the same method. Most of those were relaxed by a learned potential and then loosely by DFT, which in a few left the potential's cell as it was.", "In our tests the cohesive energies of 22 transition metals missed by 0.4 eV per atom on average, and a compound carries its elements' errors in proportion.", "In our tests the cohesive energies of Th to Cm missed by up to 1 eV per atom.", "A label such as Na1 counts that element's sites, in the structure's order.", "The formation energy is relative to bcc Na, fcc Rh, α-Np and orthorhombic S₈.", "Our list of phases has no other structure of this formula, so none was compared.", "A partly filled 5f shell has several states in r²SCAN, and a calculation can end in one that is up to 0.1 eV per atom above the lowest, with another gap and another ranking of the magnetic orders.", "The moments on neptunium are the spins alone, without the orbital moment, which opposes the spin and is usually as large or larger. The real moments on neptunium, and their order, may be quite different, or they may vanish.", "Neptunium has no stable isotope, so this crystal is radioactive.", "r²SCAN can choose the wrong magnetic order, or give one to a crystal that really has none."], "values": {"formation_energy_eV_per_atom": -1.234, "energy_above_hull_meV_per_atom": 48, "cohesive_energy_eV_per_atom": 4.25, "band_gap_eV": 0.32, "gap_is_direct": false, "least_direct_gap_eV": 0.46, "density_g_per_cm3": 5.07, "volume_Å3_per_atom": 19.21, "magnetic_order": "antiferromagnetic", "kind_of_order_is_decided_in_this_method": true, "net_moment_μB_per_formula_unit": 0.0, "formation_energy_with_spin_orbit_eV_per_atom": -1.223, "band_gap_with_spin_orbit_eV": 0.22, "dimensions_of_bonding": 3, "is_polar": false, "nearest_neighbours_Å": {"Rh–S": 2.44, "Na–S": 2.71, "Np–S": 2.72}, "neighbours": {"Na1": "6 S (2 at 2.71 and 4 at 2.95 Å) [NaS₆ octahedron, angles 75 to 105°]", "Na2": "6 S (2 at 2.75, 2 at 2.89 and 2 at 2.98 Å) [NaS₆ octahedron, angles 74 to 106°]", "Rh": "6 S (4 at 2.44 and 2 at 2.45 Å) [RhS₆ octahedron, angles 84 to 97°]", "Np": "6 S at 2.72 Å [NpS₆ octahedron, angles 84 to 96°]", "S1": "2 Rh at 2.45 Å (96° apart), 3 Na (1 at 2.71 and 2 at 2.89 Å) and 1 Np at 2.72 Å", "S2": "2 Rh at 2.44 Å (96° apart), 1 Np at 2.72 Å and 3 Na (1 at 2.75, 1 at 2.95 and 1 at 2.98 Å)"}, "shortest_distances_of_other_pairs_Å": {"Na–Na": 3.46, "Rh–Np": 3.63, "Rh–Rh": 3.63, "Na–Np": 3.92, "Na–Rh": 3.95}, "lowest_mixture_of_other_formulas": [{"formula": "Na2NpS3", "space_group": "C2/m", "share_of_atoms": 0.5, "formation_energy_eV_per_atom": -1.746, "structure_is_by_analogy": true}, {"formula": "NaRhS2", "space_group": "P-3m1", "share_of_atoms": 0.333, "formation_energy_eV_per_atom": -0.941, "structure_is_from": "Alexandria"}, {"formula": "Rh17S15", "space_group": "Pm-3m", "share_of_atoms": 0.116, "formation_energy_eV_per_atom": -0.553, "structure_is_from": "the Materials Project"}, {"formula": "Rh3S4", "space_group": "C2/m", "share_of_atoms": 0.051, "formation_energy_eV_per_atom": -0.619, "structure_is_from": "the Materials Project"}], "energy_above_that_mixture_meV_per_atom": 48}, "structure": {"cell": {"a": 6.298, "b": 10.906, "c": 7.044, "beta": 107.68}, "sites": [["Na", "2a", 0, 0, 0], ["Na", "4g", 0, 0.3413, 0], ["Rh", "4h", 0, 0.167, 0.5], ["Np", "2d", 0, 0.5, 0.5], ["S", "4i", 0.2019, 0, 0.7099], ["S", "8j", 0.2443, 0.1849, 0.2902]], "relaxed_in": "r²SCAN", "before_relaxation": {"source": "a calculated one from the Alexandria database", "space_group": "C2/m", "cell": {"a": 6.276, "b": 10.873, "c": 7.092, "beta": 107.27}, "sites": [["Na", "2a", 0, 0, 0], ["Na", "4g", 0, 0.3394, 0], ["Rh", "4h", 0, 0.167, 0.5], ["Np", "2d", 0, 0.5, 0.5], ["S", "4i", 0.2069, 0, 0.7084], ["S", "8j", 0.2486, 0.1815, 0.2915]]}}, "notes_on_the_results": {"notes": ["Through its 6 S, each Na shares edges with 6 Na, 4 Rh and 2 Np, and corners with 4 Rh and 2 Np. Through its 6 S, Rh shares edges with 6 Na, 3 Rh and 3 Np, and corners with 6 Na. Through its 6 S, Np shares edges with 6 Na and 6 Rh, and corners with 6 Na.", "Its gap is called direct or indirect in the zone of the magnetic cell, which is twice as large as the crystal's primitive cell and folds its bands. r²SCAN puts the filled 5f levels of neptunium too high and the empty ones too low, so the real gap may be much wider than r²SCAN's.", "Spin–orbit coupling changes the gap by at most a third, and on average narrows the direct gaps by under a third of the least one, so the bands are taken not to be inverted by it."]}, "run_times": {"relaxation_and_ground_state": ["The learned potential PET-OMat, first guess at the structure, which DFT may not use (12 atoms): 8 s on 4 vCPUs (AMD EPYC).", "r²SCAN single point, 6 runs (12 atoms, spin-polarised): from 85 s (45 k-points) to 3.3 min (100 k-points, light settings) on 4 vCPUs (Intel Xeon), summing to 15 min.", "r²SCAN single point, 8 runs (spin-polarised): from 33 s (12 atoms, 180 k-points) to 13 min (24 atoms, 48 k-points, light settings) on 16 vCPUs, summing to 35 min.", "r²SCAN relaxation, 2 runs (spin-polarised): 96 s (12 atoms, 100 k-points, 6 steps) and 3.1 min (24 atoms, 48 k-points, 4 steps) on 16 vCPUs.", "r²SCAN single point with band energies, 4 runs (24 atoms, spin-polarised): from 3.9 min (32 k-points, bands at 15 k-points) to 15 min (90 k-points, bands at 188 k-points) on 16 vCPUs, summing to 41 min.", "r²SCAN+SOC single point with band energies, 2 runs (24 atoms, 32 k-points): 30 min (bands at 15 k-points) and 80 min (with a search for the band edges over many further k-points) on 16 vCPUs (Intel Xeon).", "Together these used 52 vCPU-hours."]}}